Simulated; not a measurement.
{"material": "ZrO2 with La on 6.25% of the cation sites and compensating vacancies on 1.56% of the O sites, as a (111) film at -3% biaxial strain", "series": ["Fluorite oxides with 2 La on cation sites and 1 anion vacancy, in a cell of 32 formula units, as a (111) film at -3% strain: the host changes", "ZrO2 with 2 X on cation sites and 1 anion vacancy, in a cell of 32 formula units, as a (111) film at -3% strain: the element X changes", "ZrO2 with 2 La on cation sites and 1 anion vacancy, in a cell of 32 formula units, as a (111) film: the strain changes"], "method": "Plane-wave PAW DFT in our DFT code, with static nuclei, in a neutral periodic cell of 32 formula units, Zr30La2O63. Structures were searched with the learned potential PET-MAD, which also proposed the steps, and relaxed on r²SCAN+rVV10's forces at the k-point (¼, ¼, ¼). Values in r²SCAN, PBEsol and LDA are each relaxed again in that functional, on its own lattice, and HSE06's are single points on the r²SCAN+rVV10 structures. Energies, gaps and charges are taken on four k-points that include Γ, after a search for lower electronic states, which also tries spin in the main method, and in the others if the gap is narrow. A gap is between the last filled and the first empty level there, a defect's included. The smooth cutoff is centred at 570 eV, or 510 eV in HSE06. The film is a bulk cell with no surfaces, whose plane is held at this strain from the same composition's stress-free polar phase (positive is tensile). It can stretch and shear out of that plane. The polar phase's long axis is a, its polar and spacer layers alternate along b, and its polar axis is c. Space groups are those of the pure oxides. The starting state was tested for a plateau by relaxing its atoms further, towards 0.001 eV/Å, and then its cell if they moved, and any fall of over 0.5 meV per formula unit was kept. The reversed states and any minimum on a route weren't tested so. The cations are in one fixed quasi-random arrangement. Coordinations are Hoppe's effective ones, with their weighted bond lengths. The dopants' and vacancies' sites aren't searched again in the reversed state, so it can differ in energy. Uniform reversal is a climbing elastic band on which the rows of anions along c are held in step, as is the ions' net shift along a and b. The atoms are otherwise free. A barrier is its top over the starting state. That top wasn't tested for a second unstable direction, so a lower way may lie beside it. The polarisation is half the charge that a reversal moves along c, by Berry phases. Those phases, and the images' and the reversed state's energies, are at (¼, ¼, ¼). The steepest slope is the field along c at which the band's own path would run downhill throughout. Nothing is relaxed in a field, so it only estimates the intrinsic coercive field. Real films switch by nuclei and moving walls, at lower fields. The free path holds no atoms, and its barrier depends on the cell's size. It was searched with PET-MAD, on which its way between the saddles rests. The other methods have only the saddle that is highest in the main one.", "known_errors": ["The checks against measurements give mean differences, for r²SCAN+rVV10 unless another method is named. Our marks were set beforehand. A value's is in brackets, and changes between compositions or stresses have to be within 50% of their size, with 80% going the right way.", "The polarisation by the tetragonal route, against spontaneous ones inferred from Y-doped HfO2 films: 12% off on 3 values (mark 20%). This met our marks.", "That polarisation, against √3 times the remanent one of (111) HfO2 films with Ce, Y or Zr: 2.1 times as large on 5 values (mark 20%); the changes are 46% off; 2 of 2 go the right way. This missed our marks. A remanent value counts only the part of a film that is polar and switches.", "The steepest slope of a uniform reversal's energy against its polarisation, on the route where it's least, against the coercive fields along c of (111) HfO2 films with Ce, Y or Zr: 7.7 times as large on 5 values (mark 50%). This missed our marks. Films switch by nuclei and moving walls.", "Barriers have no measured values. Other dopants weren't checked, nor the effects of vacancies or strain.", "VASP's r²SCAN+rVV10 differs by 4% on 22 barriers (of 74 meV per formula unit on average).", "In undoped crystals, on 24 barriers (of 106 meV per formula unit on average), the differences from the RPA are 5% for r²SCAN+rVV10, 7% for r²SCAN, 5% for PBEsol, 9% for LDA and 12% for HSE06.", "The free path is searched twice, the second time harder, and the lower sound one is kept. ", "Our DFT code warns that the Berry phases' mesh is coarse, but 2×2×4 k-points changed 15 polarisations by 0.3% at most.", "Another quasi-random arrangement of the dopants changed 48 uniform barriers by 11% on average, and 37 meV per formula unit at most."], "doubts": ["Some of these results are doubtful; see the notes after them."], "starting_state": {"r²SCAN+rVV10": {"a_b_c_A": [5.233, 5.051, 5.109], "angles_deg": [87.2, 87.5, 87.7], "volume_per_cation_site_A3": 33.66, "by_element": {"La": {"coordination": 7.1, "bond_A": 2.397, "bader_charge_e": 2.14}, "Zr": {"coordination": 6.5, "bond_A": 2.122, "bader_charge_e": 2.68}, "O": {"coordination": 3.3, "bond_A": 2.127, "bader_charge_e": -1.34}}, "mean_anion_shifts_from_fluorite_A": {"tetragonal_along_a": 0.345, "polar_along_c": 0.264, "antipolar_along_c": 0.254}, "mean_stress_in_the_plane_GPa": -11.1}, "gap_eV": {"r²SCAN+rVV10": 3.98, "HSE06": 5.08}}, "uniform_reversal": {"by the tetragonal structure": {"motion": "The threefold oxygens go back through their fluorite sites, and the same layers end polar.", "no_band_to_a_reversed_state": "In r²SCAN+rVV10 the reversed state relaxed to a structure nearer to the tetragonal phase. It ended 0.26 Å rms from the pure tetragonal phase, with 1 atom over 0.7 Å from its sites, and 11% of the way to the polar phase.", "r²SCAN+rVV10": {"tetragonal_minimum": "a distorted one, in which only 11% of the Hf and Zr that could have eight bonds keep them", "anions'_mean_travel_against_the_cations_A": 0.173, "effective_charge_of_an_anion_over_that_travel_e": -2.0, "images": {"charge_switched_uC_per_cm2": [0.0, 5.7, 12.3, 19.7, 25.8, 29.9, 32.4], "energy_meV_per_formula_unit": [0.0, 3.1, 6.1, 0.6, -12.9, -28.3, -35.5], "largest_force_left_eV_per_A": 0.06}}, "top": {"r²SCAN+rVV10": {"a_b_c_A": [5.232, 5.077, 5.13], "angles_deg": [86.7, 87.3, 87.4], "volume_per_cation_site_A3": 33.95, "by_element": {"La": {"coordination": 7.3, "bond_A": 2.403, "bader_charge_e": 2.15}, "Zr": {"coordination": 6.4, "bond_A": 2.123, "bader_charge_e": 2.68}, "O": {"coordination": 3.2, "bond_A": 2.13, "bader_charge_e": -1.34}}, "mean_anion_shifts_from_fluorite_A": {"tetragonal_along_a": 0.328, "polar_along_c": 0.194, "antipolar_along_c": 0.171}, "mean_stress_in_the_plane_GPa": -8.8}, "gap_eV": {"r²SCAN+rVV10": 4.21, "HSE06": 5.32}}}, "with the layers changing roles": {"motion": "The spacer layers turn polar as the polar ones turn into spacers. Halfway is the Pbcn structure, or the tetragonal one where the antipolar shift vanishes.", "barrier_meV_per_formula_unit": {"r²SCAN+rVV10": 40.9, "HSE06": 38.7}, "polarisation_uC_per_cm2": {"r²SCAN+rVV10": 50.8}, "steepest_slope_as_a_field_there_and_back_MV_per_cm": {"r²SCAN+rVV10": [9.2, 4.0]}, "reversed_state's_energy_meV_per_formula_unit": {"r²SCAN+rVV10": 36.2}, "antipolar_shift_near_halfway_A": {"r²SCAN+rVV10": 0.03}, "r²SCAN+rVV10": {"note": "A structure on the way lies below both polar states, so they're only metastable against it.", "polarisation_normal_to_the_film_uC_per_cm2": 30.7, "anions'_mean_travel_against_the_cations_A": 0.548, "effective_charge_of_an_anion_over_that_travel_e": -1.98, "images": {"charge_switched_uC_per_cm2": [0.0, 9.4, 19.9, 29.4, 36.6, 41.1, 42.2, 45.1, 54.7, 67.2, 79.3, 87.4, 101.5], "energy_meV_per_formula_unit": [0.0, 2.5, 0.0, -6.8, -12.4, -13.9, -11.7, -9.5, -1.0, 22.5, 38.4, 40.9, 36.2], "largest_force_left_eV_per_A": 0.07}}, "top": {"r²SCAN+rVV10": {"a_b_c_A": [5.239, 5.067, 5.096], "angles_deg": [87.2, 87.6, 87.5], "volume_per_cation_site_A3": 33.72, "by_element": {"La": {"coordination": 6.9, "bond_A": 2.368, "bader_charge_e": 2.12}, "Zr": {"coordination": 6.4, "bond_A": 2.12, "bader_charge_e": 2.68}, "O": {"coordination": 3.3, "bond_A": 2.129, "bader_charge_e": -1.34}}, "mean_anion_shifts_from_fluorite_A": {"tetragonal_along_a": 0.309, "polar_along_c": -0.202, "antipolar_along_c": 0.196}, "mean_stress_in_the_plane_GPa": -11.3}, "gap_eV": {"r²SCAN+rVV10": 3.82, "HSE06": 4.89}}}, "across the cation planes": {"motion": "The threefold oxygens go on through a plane of cations, by the Pbcm structure. That moves charge the opposite way to the other two routes.", "barrier_meV_per_formula_unit": {"r²SCAN+rVV10": 98.8, "r²SCAN": 113.9, "HSE06": 132.9}, "polarisation_uC_per_cm2": {"r²SCAN+rVV10": 62.2, "r²SCAN": 65.0}, "steepest_slope_as_a_field_there_and_back_MV_per_cm": {"r²SCAN+rVV10": [11.6, 11.6], "r²SCAN": [12.3, 12.8]}, "reversed_state's_energy_meV_per_formula_unit": {"r²SCAN+rVV10": 13.0, "r²SCAN": 17.1}, "r²SCAN+rVV10": {"polarisation_normal_to_the_film_uC_per_cm2": 37.6, "anions'_mean_travel_against_the_cations_A": 0.657, "effective_charge_of_an_anion_over_that_travel_e": -2.02, "images": {"charge_switched_uC_per_cm2": [0.0, 6.2, 14.2, 24.5, 38.1, 52.4, 67.4, 86.6, 103.4, 115.9, 124.5], "energy_meV_per_formula_unit": [0.0, 3.0, 14.4, 39.2, 66.0, 89.6, 99.0, 83.1, 47.1, 20.4, 13.0], "largest_force_left_eV_per_A": 0.05}}, "top": {"r²SCAN+rVV10": {"a_b_c_A": [5.245, 5.007, 5.03], "angles_deg": [88.5, 88.2, 88.0], "volume_per_cation_site_A3": 32.98, "by_element": {"La": {"coordination": 6.6, "bond_A": 2.395, "bader_charge_e": 2.12}, "Zr": {"coordination": 6.1, "bond_A": 2.115, "bader_charge_e": 2.66}, "O": {"coordination": 3.0, "bond_A": 2.112, "bader_charge_e": -1.34}}, "mean_anion_shifts_from_fluorite_A": {"tetragonal_along_a": 0.364, "polar_along_c": 0.615, "antipolar_along_c": 0.618}, "mean_stress_in_the_plane_GPa": -8.7}, "gap_eV": {"r²SCAN+rVV10": 3.62, "HSE06": 4.67}}}}, "easiest_uniform_route": {"r²SCAN+rVV10": "with the layers changing roles", "HSE06": "with the layers changing roles"}, "lowest_free_path_found": {"search": "PET-MAD relaxed 8 paths, towards 2 reversed states. The one that was kept, by its r²SCAN+rVV10 top, began as the route across the cation planes, taken by single rows of oxygen. It has 8 high summits in PET-MAD, of which r²SCAN+rVV10 refined 1.", "barrier_meV_per_formula_unit": {"r²SCAN+rVV10": 25.2, "r²SCAN": 28.8, "HSE06": 34.3}, "PET-MAD": {"deepest_well_on_the_way_under_both_polar_states_meV_per_formula_unit": 6}, "r²SCAN+rVV10": {"barrier_eV_per_cell": 0.81, "barrier_over_the_lowest_uniform_one": 0.62, "rows_of_oxygen_at_the_top": {"under a fifth of the way": 0, "on their way": 4, "over four fifths of the way": 4}}, "top": {"r²SCAN+rVV10": {"a_b_c_A": [5.21, 5.049, 5.106], "angles_deg": [87.3, 87.8, 88.0], "volume_per_cation_site_A3": 33.5, "by_element": {"La": {"coordination": 6.4, "bond_A": 2.362, "bader_charge_e": 2.12}, "Zr": {"coordination": 6.6, "bond_A": 2.125, "bader_charge_e": 2.67}, "O": {"coordination": 3.3, "bond_A": 2.13, "bader_charge_e": -1.34}}, "mean_anion_shifts_from_fluorite_A": {"tetragonal_along_a": 0.314, "polar_along_c": 0.745, "antipolar_along_c": 0.75}, "mean_stress_in_the_plane_GPa": -10.2}, "gap_eV": {"r²SCAN+rVV10": 3.46, "HSE06": 4.51}}}, "changes": {"from": "ZrO2 with La on 6.25% of the cation sites and compensating vacancies on 1.56% of the O sites, as a (111) film at 0% biaxial strain", "the barrier to uniform reversal with the layers changing roles, in meV per formula unit": {"r²SCAN+rVV10": 4.3, "HSE06": 4.7, "methods_agree_on_the_sign": "yes among these, but the polar phase isn't kept in PBEsol and LDA, and there is no value in r²SCAN", "note": "The other case's record lists a doubt on this."}, "the barrier to uniform reversal across the cation planes, in meV per formula unit": {"r²SCAN+rVV10": -25.7, "r²SCAN": -21.1, "HSE06": -19.6, "methods_agree_on_the_sign": "yes among these, but the polar phase isn't kept in PBEsol and LDA"}, "the barrier on the lowest free path found, in meV per formula unit": {"r²SCAN+rVV10": -4.3, "r²SCAN": 0.9, "HSE06": 8.6, "methods_agree_on_the_sign": "no among these, but the polar phase isn't kept in PBEsol and LDA", "note": "The two paths lead to different reversed states, by different routes, which the methods can rank differently."}, "the polarisation that reverses across the cation planes, in μC/cm²": {"r²SCAN+rVV10": -3.1, "r²SCAN": -1.8, "methods_agree_on_the_sign": "yes among these, but the polar phase isn't kept in PBEsol and LDA"}}, "r²SCAN+rVV10_structure_at_the_top_with_the_layers_changing_roles": {"cell_A": [[10.472, 0.262, 0.237], [0.19, 10.13, 0.237], [0.19, 0.262, 10.187]], "fractional_positions": {"La": "0.9999 0.9977 0.0271; 0.2469 0.4992 0.2684", "Zr": "0.0109 0.9963 0.5262; 0.9816 0.2645 0.2843; 0.9858 0.2642 0.7788; 0.0071 0.4970 0.0264; 0.0169 0.4896 0.5311; 0.9820 0.7575 0.2806; 0.9836 0.7581 0.7730; 0.2394 0.9976 0.2881; 0.2378 0.9947 0.7739; 0.2434 0.2363 0.0065; 0.2689 0.2604 0.5339; 0.2387 0.5044 0.7840; 0.2615 0.7645 0.0331; 0.2670 0.7610 0.5350; 0.5054 0.0037 0.0318; 0.5147 0.9939 0.5374; 0.4965 0.2443 0.2806; 0.4893 0.2647 0.7851; 0.5132 0.5093 0.0165; 0.5123 0.4936 0.5310; 0.4880 0.7653 0.2836; 0.4841 0.7645 0.7810; 0.7430 0.0050 0.2844; 0.7387 0.9977 0.7839; 0.7572 0.2656 0.0362; 0.7654 0.2620 0.5368; 0.7357 0.5048 0.2845; 0.7444 0.5030 0.7776; 0.7578 0.7612 0.0342; 0.7649 0.7613 0.5332", "O": "0.1772 0.0922 0.1173; 0.0701 0.0976 0.3535; 0.1798 0.0952 0.5990; 0.1036 0.1250 0.8608; 0.1070 0.3533 0.1467; 0.1299 0.3493 0.4123; 0.1194 0.3617 0.6578; 0.1339 0.3692 0.8990; 0.1666 0.5963 0.0799; 0.0718 0.6041 0.3701; 0.1746 0.6019 0.6137; 0.0679 0.5979 0.8527; 0.1217 0.8433 0.1638; 0.1404 0.8648 0.4103; 0.1120 0.8671 0.6551; 0.1409 0.8561 0.8934; 0.4097 0.1813 0.1154; 0.3259 0.1555 0.3644; 0.4285 0.1537 0.6228; 0.3404 0.1427 0.8626; 0.4014 0.3819 0.4035; 0.3642 0.3943 0.6586; 0.3821 0.3899 0.9239; 0.4102 0.6413 0.1276; 0.3301 0.6682 0.3742; 0.4272 0.6525 0.6222; 0.3315 0.6512 0.8687; 0.3635 0.8964 0.1532; 0.3938 0.9010 0.4059; 0.3657 0.8913 0.6527; 0.3851 0.8943 0.9047; 0.6503 0.1196 0.1310; 0.5813 0.1005 0.3767; 0.6756 0.1013 0.6173; 0.5853 0.1120 0.8734; 0.5897 0.3774 0.1523; 0.6445 0.3614 0.4020; 0.6146 0.3619 0.6542; 0.6369 0.3699 0.8997; 0.6618 0.6107 0.1174; 0.5723 0.6032 0.3680; 0.6744 0.5993 0.6103; 0.5839 0.6113 0.8632; 0.6065 0.8747 0.1541; 0.6401 0.8636 0.4052; 0.6169 0.8624 0.6595; 0.6289 0.8690 0.9084; 0.8955 0.1593 0.1389; 0.8247 0.1529 0.3783; 0.9297 0.1567 0.6187; 0.8330 0.1468 0.8750; 0.8505 0.3995 0.1513; 0.8867 0.3994 0.4049; 0.8653 0.3935 0.6531; 0.8856 0.3892 0.9046; 0.9200 0.6540 0.1169; 0.8173 0.6579 0.3642; 0.9222 0.6518 0.6154; 0.8226 0.6482 0.8695; 0.8455 0.8828 0.1609; 0.8904 0.8935 0.4031; 0.8614 0.8957 0.6481; 0.8753 0.8804 0.8941"}}, "notes_on_the_results": {"doubts": ["In PBEsol, the polar phase relaxed to a structure nearer to the tetragonal phase. It ended 0.28 Å rms from the pure tetragonal phase, with 1 atom over 0.7 Å from its sites, and 20% of the way to the polar phase.", "In LDA, the polar phase relaxed to a structure nearer to the tetragonal phase. It ended 0.21 Å rms from the pure tetragonal phase, with 1 atom over 0.7 Å from its sites, and 13% of the way to the polar phase.", "In r²SCAN, the reversed state of the route with the layers changing roles relaxed to a structure nearer to the tetragonal phase. It ended 0.32 Å rms from the pure tetragonal phase, with 1 atom over 0.7 Å from its sites, and 25% of the way to the polar phase."]}, "run_times": ["tighter r²SCAN+rVV10 relaxations of the phases in our DFT code, 6 runs (95 atoms): 52 to 99 s each on 8 vCPUs (AMD EPYC, AMD EPYC 9755).", "one route's r²SCAN+rVV10 relaxations and elastic bands in our DFT code, with starts and steps from PET-MAD, 3 runs (95 atoms): 758 to 1,082 s each on 8 vCPUs (AMD EPYC 9755).", "a search for paths with PET-MAD, and its r²SCAN+rVV10 saddles in our DFT code, 2 runs (95 atoms): 679 to 1,472 s each on 16 vCPUs (AMD EPYC 9755, Intel Xeon 6975P-C).", "r²SCAN+rVV10 single points in our DFT code, with a search for lower electronic states and Bader charges (95 atoms): 1,526 s on 8 vCPUs (AMD EPYC 9755).", "the phases, bands and saddle relaxed again in r²SCAN, in our DFT code, with steps from PET-MAD (95 atoms): 1,382 s on 8 vCPUs (AMD EPYC 9755).", "tighter r²SCAN relaxations of the phases in our DFT code (95 atoms): 201 s on 8 vCPUs (AMD EPYC 9755).", "r²SCAN single points in our DFT code, with a search for lower electronic states (95 atoms): 602 s on 8 vCPUs (AMD EPYC 9755).", "the phases, bands and saddle relaxed again in PBEsol, in our DFT code, with steps from PET-MAD (95 atoms): 565 s on 8 vCPUs (AMD EPYC 9755).", "tighter PBEsol relaxations of the phases in our DFT code (95 atoms): 243 s on 8 vCPUs (AMD EPYC 9755).", "PBEsol single points in our DFT code, with a search for lower electronic states (95 atoms): 57 s on 8 vCPUs (AMD EPYC 9755).", "the phases, bands and saddle relaxed again in LDA, in our DFT code, with steps from PET-MAD (95 atoms): 466 s on 8 vCPUs (AMD EPYC 9755).", "tighter LDA relaxations of the phases in our DFT code (95 atoms): 134 s on 8 vCPUs (AMD EPYC 9755).", "LDA single points in our DFT code, with a search for lower electronic states (95 atoms): 56 s on 8 vCPUs (AMD EPYC 9755).", "HSE06 single points in our DFT code, with a search for lower electronic states, 2 runs (95 atoms): 12 to 63 s each on one H100.", "r²SCAN+rVV10 single points in our DFT code, with a search for lower electronic states and Berry phases (95 atoms): 1,468 s on 8 vCPUs (AMD EPYC 9755).", "r²SCAN single points in our DFT code, with a search for lower electronic states and Berry phases (95 atoms): 511 s on 8 vCPUs (AMD EPYC 9755)."]}